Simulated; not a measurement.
{"formula": "CaNi3Ga2", "space_group": "P6/mmm", "property": "orbital make-up of the electronic states", "method": {"name": "r²SCAN, with Löwdin's projections of the states", "program": "our DFT code", "known_error": "In our tests on 61 crystals, our DFT code and VASP agreed within 0.05 eV on a centre and 1 point on a share nine times in ten, but another choice of orbitals often changes a share by 10 to 60% of itself, and typically moves a centre by 0.1 eV, or by 0.3 for an early metal's d and 0.7 for a metal's p."}, "notes": ["Our DFT code projects the states on free atoms' orbitals, made orthogonal by Löwdin's method, and our own script averages over energy, so counts and shares are approximate.", "A shell's centre is the mean energy of the middle 80% of its filled states, over all its element's atoms, and its marks are the means around their 10% and 90% points. Its count includes its share of the bonds, so a formally empty shell has one too.", "Energies are from the Fermi level, and states are counted down to −12 eV, or −17 for Ga 4s and Ga 4p. A shell may have gaps between its marks, so its centre is a mean and needn't be a level. Weight in a distant band can pull a mark far out, and the centre too.", "Densities of states are of both spins, and are converged to about 5%, except beside narrow peaks and in dips. Those at the Fermi level are averaged over about 0.1 eV, so beside a steep edge they take in its tail.", "The rest of the states lies in shells that aren't named, such as most elements' outer s, or in no orbital, as between the atoms. Most metals' empty p shells aren't projected on, so their neighbours' counts and shares take in part of that weight.", "The empty d shell of Ca is projected on for the shares, and not for the counts.", "The d shell of Ca is wide enough to take in part of the neighbours' states, so its weight at the Fermi level can be too high."], "structure": {"cell": {"a": 5.219, "c": 3.763}, "sites": [["Ca", "1a", 0, 0, 0], ["Ni", "3g", 0.5, 0, 0.5], ["Ga", "2c", "1/3", "2/3", 0]], "relaxed_in": "r²SCAN", "starting_structure": "a calculated one from the Open Quantum Materials Database"}, "values": {"filled_shells": {"Ni 3d": {"electrons_per_atom": 8.9, "centre_eV": -1.83, "lower_mark_eV": -3.2, "upper_mark_eV": -0.9}, "Ga 4s": {"electrons_per_atom": 1.3, "centre_eV": -6.99, "lower_mark_eV": -9.3, "upper_mark_eV": -2.5}, "Ga 4p": {"electrons_per_atom": 2.6, "centre_eV": -3.38, "lower_mark_eV": -6.9, "upper_mark_eV": -0.8}}, "states_at_the_fermi_level_per_eV_per_atom": 0.28, "mean_states_per_eV_per_atom_in_ranges_from_the_fermi_level": {"−1.5 to 0 eV": 1.3, "−0.3 to 0 eV": 0.42, "0 to 0.3 eV": 0.26, "0 to 1.5 eV": 0.43}, "shares_at_the_fermi_level_percent": {"Ni 3d": 48, "Ga 4p": 31, "Ca 3d": 7, "Ga 4s": 4, "the rest": 10}, "states_at_the_fermi_level_per_eV_per_atom_of_its_element": {"Ca 3d": 0.12, "Ni 3d": 0.27, "Ga 4s": 0.031, "Ga 4p": 0.26}}, "ground_state": {"method": "r²SCAN", "program": "our DFT code", "energy_above_hull_meV_per_atom": 0, "magnetic_order": "none"}, "notes_on_the_results": {"notes": ["Within 1.5 eV of the Fermi level the density of states, per eV and atom and averaged over about 0.1 eV, is highest (2.94) at −1.20 eV. It stays above half of that from −2.58 to −0.98 eV, which reaches beyond those 1.5 eV. Within 1.5 eV of the Fermi level it is lowest (0.24) at +0.10 eV."]}, "run_times": {"this_property": ["Our DFT code, r²SCAN single point with density of states, 2 runs (6 atoms, 640 k-points, 4,050-point k-mesh for the density of states): 28 to 30 s each on 4 vCPUs (AMD EPYC).", "Of these, the runs added for the analysis of the shells (methods run: r²SCAN) used 2.0 vCPU-minutes.", "Of these, the runs added for the analysis of the Fermi level (methods run: r²SCAN) used 1.9 vCPU-minutes.", "A calculation may also rest on runs that weren't added for it."]}}